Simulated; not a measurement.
{"material": "amorphous SiO₂/largely crystalline HfO₂ with an oxide layer of 75% La and 25% Tc", "family": "dipole layers between amorphous silica and largely crystalline hafnia", "design": {"dopant": "La", "codopant": "Tc", "share": 25}, "added_cations_1e14_per_cm2": {"La": 5.44, "Tc": 1.81}, "method": "Learned potentials made this structure. NEP89 quenched the two films, and PET-MAD relaxed them, and then, with every mass set to 25 u, melted the middle of the stack at 5000 K, held it at 3200 K for 4.5 ps, cooled it to 1400 K in 9 ps and then to 100 K, and relaxed it. r²SCAN at 500 eV (PAW, Γ point, dipole correction) then relaxed it for up to 12 steps, towards 0.12 eV/Å. Atoms tagged 0 stayed where the potentials put them, and those tagged 2 moved as one body. The undoped stacks' and crystalline oxides' values were calculated beforehand in the DFT code, with the same PAW files. A threshold shift is the vacuum step of a blank, which is the same stack with a layer of HfO₂, less this stack's. In trials with Tc alone, no chain of bonds joined the silica to the hafnia in 8 of 11 cells. The shift of such a cell is that of two separate faces with the oxide between them, and not of a bonded gate stack.", "check_against_measurements": "This method missed its check: for six elements, differences between mean shifts were 0.32 V off, where 0.25 was allowed and predicting no change gives 0.44. That supports a large change's direction, and not its size. The other quantities are unchecked. No measured shift was compared for Tc.", "limits": "There is no silicon channel, gate metal or fixed charge, and the layer was put at the interface by hand. The potentials have no explicit long-range electrostatics. PET-MAD's energies favour large dipoles more than r²SCAN's do, so it probably exaggerates differences between layers. The slab's free faces can set its gap. The melt's height is fixed by an assumed volume for each oxide, which the added thickness mostly repeats.", "note": "This is one small glass. Its step scatters from glass to glass by 0.6 to 1.2 V, depending on the layer, so only the mean of many is a prediction. A state's shares are as the DFT code divides it among the atoms, and another division would give other shares.", "zero_of_the_shifts": "The blank only adds HfO₂ to HfO₂, which should shift nothing, yet its vacuum step lies 0.26 ± 0.05 V from that of the stack with no layer, for an unknown cause. So the zero of these shifts is unsure by about that much, and those from the blank were mostly more negative than the measured ones.", "threshold_shift_of_all_cells_V": {"mean": -0.511, "standard_error": 0.071, "cells": 113, "mean_from_the_stack_with_no_layer": -0.247}, "r2SCAN": {"vacuum_step_hafnia_less_silica_eV": -1.307, "slab_gap_eV": 1.18, "highest_filled_state_shares": {"O": 0.95, "Si": 0.0, "Hf": 0.04, "Tc": 0.0, "La": 0.0}, "lowest_empty_state_shares": {"O": 0.45, "Si": 0.0, "Hf": 0.01, "Tc": 0.51, "La": 0.02}, "threshold_shift_V": -0.62, "largest_force_left_eV_per_angstrom": 0.283, "dopants": {"La": {"effective_coordination_number": 5.22, "oxygen_bond_angstrom": 2.434, "share_of_its_oxygens_on_Si": 0.33, "share_of_its_oxygens_on_Hf": 0.53}, "Tc": {"effective_coordination_number": 4.11, "oxygen_bond_angstrom": 1.738, "share_of_its_oxygens_on_Si": 0.11, "share_of_its_oxygens_on_Hf": 0.22}}, "Si_O_Si_bridges": 43, "oxygens_on_one_Si": 10, "O_O_bonds": 0}, "structure_from_the_learned_potentials": {"cell_angstrom": [10.5, 10.5, 30.0], "elements": "O O O O Si O O Si Si Si O O Si O O O O Si Si O O O O O Si Si O Si O O O O O Si Si Si O Si Si Si Si O O O O O O Si O O O O O O O O O O Si Si Si O O Si O O Si O O O Si O O O O O Hf O O Hf O O O O Hf O O O O O O O Hf O Hf O Hf O O Hf O O Hf Hf Hf Hf O Hf Hf O O Hf O O Hf O O O O O O Hf Hf O Hf O O O O O Hf Hf Hf O O Hf O Hf O O Hf O O O O O O O O Tc O O O O O O O La La O O La Tc La O O La La", "tags": "101101000001100010010001011001010111111110001101100101011110111010010001211112222122122111112211122211121112211212122121211121121212222212211222111111111111111111111111", "positions_angstrom": [[2.882, 7.05, 9.71], [8.428, 9.501, 7.29], [1.257, 2.485, 9.473], [0.239, 6.799, 12.811], [6.46, 1.243, 5.813], [7.511, 6.314, 11.091], [7.334, 5.438, 5.53], [0.918, 10.482, 6.327], [5.293, 10.36, 8.058], [8.407, 6.592, 5.988], [3.147, 2.494, 5.896], [9.374, 4.59, 12.085], [6.873, 7.827, 10.987], [2.041, 4.934, 5.866], [6.105, 4.55, 7.78], [6.341, 0.931, 7.406], [5.254, 0.098, 9.656], [0.314, 2.493, 8.14], [7.405, 8.448, 7.985], [1.491, 10.496, 10.039], [0.814, 1.424, 7.05], [8.409, 8.034, 5.158], [5.873, 8.886, 7.597], [4.743, 5.196, 9.997], [0.693, 5.272, 6.734], [5.881, 1.462, 10.265], [5.487, 1.647, 11.831], [3.574, 0.929, 5.941], [9.287, 2.164, 8.533], [5.274, 2.717, 9.481], [3.861, 0.274, 7.417], [1.751, 1.703, 12.171], [2.281, 0.068, 5.429], [0.515, 9.562, 9.124], [3.044, 4.955, 12.996], [0.303, 5.451, 11.989], [3.513, 6.201, 12.086], [1.31, 6.724, 9.457], [9.004, 1.175, 9.799], [7.846, 5.253, 12.288], [6.586, 9.088, 16.767], [7.872, 6.982, 7.481], [10.147, 10.115, 5.379], [5.003, 0.852, 5.143], [7.109, 8.799, 12.271], [0.466, 8.072, 9.692], [0.218, 3.897, 7.399], [5.555, 3.039, 12.746], [0.143, 4.527, 14.883], [9.927, 5.966, 5.963], [1.153, 6.205, 7.962], [5.25, 7.663, 10.777], [7.592, 0.254, 5.153], [0.506, 1.805, 16.098], [3.555, 4.084, 7.907], [7.479, 1.3, 10.24], [7.339, 9.841, 18.036], [5.869, 2.284, 14.145], [1.114, 1.436, 10.755], [6.264, 4.364, 6.148], [4.108, 6.547, 10.628], [9.548, 10.218, 9.367], [0.68, 5.609, 10.424], [4.898, 4.13, 8.82], [9.959, 1.541, 11.08], [6.743, 2.852, 5.698], [3.355, 4.049, 6.281], [1.536, 4.444, 12.515], [0.94, 9.397, 7.531], [4.732, 4.597, 5.593], [8.635, 9.6, 5.68], [7.459, 8.458, 9.601], [4.584, 9.457, 23.041], [8.519, 6.059, 18.958], [8.122, 1.268, 14.776], [6.442, 4.919, 17.702], [9.682, 2.284, 20.44], [7.353, 0.711, 24.801], [2.055, 9.456, 22.835], [0.813, 2.458, 24.423], [7.353, 7.714, 24.813], [3.384, 7.745, 21.229], [7.353, 4.206, 24.807], [4.91, 4.212, 24.85], [4.797, 9.338, 20.739], [4.909, 7.706, 24.852], [4.588, 2.46, 23.036], [6.174, 4.967, 20.4], [7.343, 4.277, 15.222], [5.936, 2.285, 16.759], [8.653, 7.806, 21.196], [8.533, 2.776, 16.809], [6.058, 2.458, 24.43], [9.831, 9.457, 23.044], [6.278, 2.926, 20.685], [2.323, 1.648, 18.682], [0.925, 2.909, 17.797], [4.911, 0.71, 24.852], [7.304, 5.966, 22.852], [6.056, 9.457, 24.433], [9.731, 8.955, 18.816], [0.882, 3.475, 19.922], [8.332, 4.887, 17.177], [0.808, 5.958, 24.426], [2.523, 2.36, 20.601], [10.221, 7.046, 18.185], [8.812, 6.677, 16.545], [3.47, 7.708, 23.321], [6.052, 5.959, 24.433], [3.213, 4.22, 21.23], [8.788, 4.205, 21.259], [8.717, 7.71, 23.334], [10.02, 1.536, 18.638], [7.303, 9.459, 22.848], [7.888, 5.943, 20.817], [4.587, 5.96, 23.033], [10.165, 4.212, 24.854], [2.391, 3.93, 16.955], [2.106, 7.711, 24.799], [6.232, 0.108, 20.385], [9.833, 5.962, 23.04], [2.56, 6.028, 20.537], [7.92, 9.46, 20.097], [3.448, 0.503, 21.253], [3.473, 4.209, 23.318], [0.849, 1.111, 20.969], [4.632, 2.42, 19.787], [2.06, 2.46, 22.835], [6.248, 7.857, 20.117], [2.106, 4.205, 24.792], [5.593, 6.362, 18.678], [3.475, 0.708, 23.318], [8.721, 4.21, 23.333], [10.166, 0.71, 24.853], [9.836, 2.462, 23.04], [0.811, 9.456, 24.425], [3.695, 6.067, 18.957], [8.723, 0.709, 23.33], [2.106, 0.706, 24.789], [6.769, 3.994, 12.249], [1.539, 5.36, 15.937], [2.057, 5.964, 22.839], [10.164, 7.706, 24.857], [7.308, 2.464, 22.846], [5.434, 10.053, 16.098], [7.688, 9.109, 15.517], [7.797, 6.096, 13.629], [4.123, 3.757, 12.758], [3.738, 9.487, 19.14], [1.999, 9.708, 15.418], [0.901, 7.186, 16.579], [8.796, 0.494, 21.125], [1.847, 9.82, 17.13], [2.889, 8.368, 14.93], [0.354, 9.691, 14.776], [5.948, 7.703, 17.254], [7.739, 2.531, 19.588], [6.305, 10.273, 13.866], [1.435, 9.595, 20.321], [2.874, 0.564, 14.87], [10.425, 4.796, 17.649], [0.329, 2.525, 13.85], [7.156, 2.605, 15.629], [9.442, 0.243, 16.895], [2.933, 5.389, 14.517], [0.98, 6.942, 19.772], [9.307, 7.471, 14.458], [4.344, 0.874, 17.974]]}, "structure_after_r2SCAN": {"cell_angstrom": [10.5, 10.5, 30.0], "elements": "O O O O Si O O Si Si Si O O Si O O O O Si Si O O O O O Si Si O Si O O O O O Si Si Si O Si Si Si Si O O O O O O Si O O O O O O O O O O Si Si Si O O Si O O Si O O O Si O O O O O Hf O O Hf O O O O Hf O O O O O O O Hf O Hf O Hf O O Hf O O Hf Hf Hf Hf O Hf Hf O O Hf O O Hf O O O O O O Hf Hf O Hf O O O O O Hf Hf Hf O O Hf O Hf O O Hf O O O O O O O O Tc O O O O O O O La La O O La Tc La O O La La", "tags": "101101000001100010010001011001010111111110001101100101011110111010010001211112222122122111112211122211121112211212122121211121121212222212211222111111111111111111111111", "positions_angstrom": [[2.915, 7.066, 9.717], [8.428, 9.501, 7.29], [1.249, 2.47, 9.48], [0.423, 6.792, 12.683], [6.46, 1.243, 5.813], [7.567, 6.311, 11.139], [7.334, 5.438, 5.53], [0.918, 10.482, 6.327], [5.293, 10.36, 8.058], [8.407, 6.592, 5.988], [3.147, 2.494, 5.896], [9.477, 4.594, 12.096], [6.905, 7.811, 10.99], [2.041, 4.934, 5.866], [6.105, 4.55, 7.78], [6.341, 0.931, 7.406], [5.243, 0.099, 9.656], [0.314, 2.493, 8.14], [7.405, 8.448, 7.985], [1.485, 10.475, 10.056], [0.814, 1.424, 7.05], [8.409, 8.034, 5.158], [5.873, 8.886, 7.597], [4.766, 5.195, 9.992], [0.693, 5.272, 6.734], [5.88, 1.46, 10.264], [5.538, 1.633, 11.841], [3.574, 0.929, 5.941], [9.287, 2.164, 8.533], [5.262, 2.715, 9.487], [3.861, 0.274, 7.417], [1.723, 1.69, 12.178], [2.281, 0.068, 5.429], [0.519, 9.54, 9.126], [3.154, 4.899, 13.003], [0.424, 5.405, 11.936], [3.562, 6.148, 12.081], [1.352, 6.714, 9.448], [9.002, 1.159, 9.783], [7.93, 5.238, 12.319], [7.027, 8.785, 16.713], [7.872, 6.982, 7.481], [10.147, 10.115, 5.379], [5.003, 0.852, 5.143], [7.133, 8.797, 12.258], [0.484, 8.046, 9.702], [0.218, 3.897, 7.399], [5.697, 2.978, 12.808], [0.108, 4.588, 15.107], [9.927, 5.966, 5.963], [1.153, 6.205, 7.962], [5.286, 7.642, 10.784], [7.592, 0.254, 5.153], [0.798, 1.68, 15.98], [3.555, 4.084, 7.907], [7.475, 1.283, 10.201], [7.859, 9.491, 17.963], [6.126, 2.195, 14.154], [1.098, 1.417, 10.75], [6.264, 4.364, 6.148], [4.137, 6.538, 10.627], [9.554, 10.2, 9.364], [0.798, 5.522, 10.376], [4.898, 4.13, 8.82], [9.948, 1.519, 11.076], [6.743, 2.852, 5.698], [3.355, 4.049, 6.281], [1.616, 4.396, 12.553], [0.94, 9.397, 7.531], [4.732, 4.597, 5.593], [8.635, 9.6, 5.68], [7.481, 8.438, 9.6], [5.114, 8.991, 23.025], [9.038, 5.685, 18.884], [8.29, 1.039, 14.85], [7.116, 4.682, 17.37], [10.206, 1.865, 20.388], [7.883, 0.244, 24.785], [2.585, 8.989, 22.819], [1.343, 1.991, 24.407], [7.883, 7.247, 24.797], [3.932, 7.236, 21.23], [7.882, 3.74, 24.791], [5.44, 3.745, 24.834], [5.322, 8.776, 20.73], [5.439, 7.239, 24.836], [5.118, 1.993, 23.02], [6.725, 4.551, 20.204], [7.908, 3.936, 14.989], [6.143, 2.114, 16.68], [9.175, 7.389, 21.164], [8.807, 2.508, 16.903], [6.588, 1.992, 24.414], [10.361, 8.99, 23.028], [6.895, 2.58, 20.753], [2.977, 1.433, 18.618], [1.508, 2.588, 17.785], [5.441, 0.243, 24.836], [7.834, 5.5, 22.836], [6.586, 8.991, 24.417], [10.28, 8.711, 18.887], [1.411, 3.11, 19.899], [9.045, 4.788, 16.839], [1.338, 5.492, 24.41], [3.075, 1.939, 20.59], [10.744, 6.798, 18.37], [9.483, 6.687, 16.587], [4.0, 7.241, 23.305], [6.582, 5.492, 24.417], [3.746, 3.781, 21.229], [9.203, 3.738, 21.219], [9.247, 7.243, 23.318], [10.56, 1.228, 18.543], [7.832, 8.993, 22.832], [8.382, 5.552, 20.732], [5.117, 5.493, 23.017], [10.695, 3.745, 24.838], [2.8, 3.676, 16.788], [2.636, 7.244, 24.783], [6.707, -0.434, 20.285], [10.363, 5.495, 23.024], [3.098, 5.556, 20.498], [8.462, 9.058, 20.084], [3.96, 0.044, 21.224], [4.003, 3.742, 23.302], [1.371, 0.717, 20.872], [5.23, 2.01, 19.96], [2.59, 1.994, 22.819], [6.786, 7.325, 20.059], [2.636, 3.738, 24.776], [6.14, 5.924, 18.53], [4.005, 0.242, 23.302], [9.251, 3.743, 23.317], [10.696, 0.243, 24.836], [10.365, 1.995, 23.024], [1.341, 8.989, 24.409], [4.244, 5.591, 18.923], [9.253, 0.242, 23.314], [2.636, 0.239, 24.773], [6.877, 3.966, 12.272], [1.819, 5.183, 16.072], [2.587, 5.498, 22.823], [10.694, 7.24, 24.841], [7.838, 1.997, 22.83], [5.81, 9.766, 16.184], [8.014, 8.912, 15.405], [7.923, 6.063, 13.677], [4.259, 3.714, 12.849], [4.222, 8.984, 19.183], [2.625, 9.481, 15.216], [1.66, 6.922, 17.012], [9.337, 0.052, 21.119], [2.793, 9.845, 16.878], [3.401, 8.041, 14.828], [0.867, 9.379, 14.912], [6.418, 7.388, 17.197], [8.221, 1.947, 19.61], [6.277, 10.157, 13.893], [1.977, 9.121, 20.432], [3.456, 0.172, 14.296], [10.932, 4.483, 17.679], [0.377, 2.547, 13.842], [7.519, 2.415, 15.707], [9.912, -0.069, 16.852], [3.004, 5.343, 14.51], [1.468, 6.561, 19.951], [9.548, 7.408, 14.343], [5.052, 0.442, 18.196]]}, "run_times": ["melt and quench of 2 cells with the learned potential PET-MAD, 64 runs (168 atoms): 2,134 to 11,784 s each on 4 vCPUs (AMD EPYC, Intel Xeon).", "r²SCAN relaxation, 128 runs (168 atoms): 155 to 1,141 s each on 16 vCPUs (AMD EPYC, Intel Xeon).", "HSE06 single point, 4 runs (168 atoms): 984 to 2,833 s each on 16 vCPUs (AMD EPYC, Intel Xeon)."]}